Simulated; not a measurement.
{"formula": "Ce2Te7O17Br2", "space_group": "P2/c", "property": "spin–orbit splittings at the band edges", "method": {"name": "r²SCAN with spin–orbit coupling", "program": "dft", "known_error": "In our tests on 11 semiconductors with no atom heavier than tellurium, r²SCAN's split-off energies were typically 5% under the measured ones (in Carrier and Wei, arXiv:cond-mat/0403409), while its gaps are usually too narrow, and its spin splittings have had only one test against measurement (Sakano et al., arXiv:1205.3005)."}, "notes": ["The bands, and so the gap, were made self-consistent with spin–orbit coupling, with no atom moved.", "The crystal has an inversion, which with time reversal keeps every level twofold, so no band's spins are split.", "Coordinates of k are in the reciprocal axes of the conventional cell.", "The remaining notes are on the crystal's structure and ground state.", "The gap in r²SCAN is typically 20 to 30% too narrow, by our tests.", "With spin–orbit coupling a gap in r²SCAN is usually too narrow, so it needn't be nearer the real one than the gap without."], "caution": "The crystal's structure or ground state is in some doubt; see the notes after the results.", "values": {"r²SCAN_gap_without_the_coupling_eV": 1.27, "r²SCAN_gap_with_the_coupling_eV": 1.11, "valence_top_at": "zone-boundary point k = (0, 0.5, 0)", "conduction_bottom_at": "zone-boundary point k = (0.5, 0.5, 0)", "valence_spin_splitting_meV": 0, "valence_spin_splitting_coefficient_α_eV_Å": 0, "conduction_spin_splitting_meV": 0, "conduction_spin_splitting_coefficient_α_eV_Å": 0}, "structure": {"cell": {"a": 9.821, "b": 5.434, "c": 20.359, "beta": 110.78}, "sites": [["Ce", "4g", 0.0047, 0.1352, 0.4086], ["Te", "2e", 0, 0.4393, 0.25], ["Te", "4g", 0.2641, 0.3261, 0.579], ["Te", "4g", 0.2852, 0.3969, 0.909], ["Te", "4g", 0.326, 0.018, 0.7552], ["Br", "4g", 0.4708, 0.1673, 0.0807], ["O", "2f", 0.5, 0.8095, 0.25], ["O", "4g", 0.098, 0.2083, 0.2142], ["O", "4g", 0.1159, 0.9016, 0.0325], ["O", "4g", 0.1377, 0.4309, 0.0882], ["O", "4g", 0.1391, 0.1658, 0.8993], ["O", "4g", 0.1576, 0.3636, 0.349], ["O", "4g", 0.2137, 0.1259, 0.6631], ["O", "4g", 0.2219, 0.4076, 0.4766], ["O", "4g", 0.2749, 0.277, 0.8013]], "relaxed_in": "r²SCAN", "starting_structure": "a measured one from the Crystallography Open Database"}, "ground_state": {"method": "r²SCAN", "program": "dft", "energy_above_hull_meV_per_atom": 0, "magnetic_order": "none"}, "notes_on_the_results": {"notes": ["Without the coupling, neither edge is a threefold level that lies clear of the other bands, so no split-off energy is given.", "The remaining notes are on the crystal's structure and ground state.", "The ground state's band edges weren't searched for again with spin–orbit coupling, so its gap with that may be too wide."]}, "run_times": {"this_property": ["r²SCAN+SOC single point with band energies (56 atoms, 15 k-points, with a search for the band edges over many further k-points): 2.1 min on 16 vCPUs (Intel Xeon)."]}}